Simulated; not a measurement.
{"defect": "a vacancy of O", "passivant": "H", "place": "1.6 Å into the amorphous HfO₂ from interface 2, monolayer MoS₂ over amorphous HfO₂", "stack": "amorphous HfO₂ on monolayer MoS₂", "series": ["the passivants of one O vacancy (at O149, a vacancy of O) in a stack of amorphous HfO₂ on monolayer MoS₂, by the passivant"], "model": "The clean cell has 198 atoms and is 12.7 × 11.0 Å in the plane. It repeats 6 Å of monolayer MoS₂ and 13 Å of amorphous HfO₂, with no vacuum. The periodic stack alternates unstrained monolayer MoS₂ with amorphous HfO₂, whose outermost O atoms are 11 Å apart, across van der Waals gaps. One S atom has a weak bond of 2.9 Å to an exposed Hf. The oxide's faces have 2.9 hydroxyl groups per nm². The oxide was melted and quenched alone, between flat walls, on the learned potential NEP89, and then annealed on the learned potential PET-MAD, while a restraint kept the film from polarising along the normal. This one was chosen from 8 that r²SCAN+rVV10 relaxed, by their energies, gaps, built-in fields and odd coordinations. r²SCAN+rVV10 aged it by keeping whichever of 252 local disturbances lowered it without ordering the glass further, and relaxed its atoms and its period. It is one model of many possible local structures.", "method": "Plane-wave PAW DFT in our DFT code, with waves that fade out about a cutoff of 510 eV and end at 561, the one k-point (¼, ¼, ¼) and 0.01 eV of Gaussian smearing. The meta-GGA r²SCAN and the screened hybrid HSE06 each relaxed all the atoms, at a fixed lattice. In this stack r²SCAN has rVV10 and HSE06 has D3(BJ), and the others have no dispersion. In the model that corrects for periodic images, the sheet has its bulk crystal's permittivities over one layer's spacing, and a further 0.6 Å of vacuum, with smoothed edges, parts it from the insulator on each side. That width was fitted to the far atoms' potentials in 58 charged states of such stacks with glasses, and in five with h-BN. The learned potential PET-MAD, which knows no charge, relaxed 34 starts of the bare defect and 44 with the passivant, and proposed their forms. Rough neutral single points, and then the relaxed states' orbitals, suggested which charges could be stable with the Fermi level between about -0.9 and 3.7 eV on HSE06's scale below. No charge past ±4 was tried, nor past ±2 in a cell that differs from the clean one only by an O atom or an added H. r²SCAN relaxed the likeliest forms, and any that were built by rule, with the charge +2, +1 or 0 when bare and +3, +2, +1 or 0 with the passivant. In each charge that the bare defect or the passivated one held, it also relaxed any new form among the lowest two that another learned potential found from those forms and 32 or more distortions. For the bare and the passivated defect that search had two rounds, whose starts and forms are counted together, repeats included. The second had more and other distortions, and handed up to twice as many forms to r²SCAN. At the last, a form in which the passivant had left the vacancy also counted if its charge lay at either of them. Where the passivant lay over 1.2 Å above or below the vacancy, and the fitted dipole put the charge towards that, the model of the images was centred where that dipole was least, of five points from one to the other. HSE06 relaxed the lowest of them, and further starts. Each charge's lowest state was then solved again with a free spin and a search for lower electronic states. A charge counts only if it stays at the defect, and its periodic images are removed by this study's own solution of Komsa and Pasquarello's model for layered dielectrics. The single points are only of the charges that HSE06 holds. So small a cell can't show a shallow level. A layer's band edges are calculated apart, in the same functional on a k-mesh, and lined up by the potential at its inner atoms. They are the bulk material's, and lack a thin layer's confinement, though a monolayer's are those of the lone sheet. A crystal's have r²SCAN's shift from spin–orbit coupling, which nothing else has, and a glass's lie in the tails of its bands. No energy has vibrations or temperature.", "known_errors": "Against 10 measured activation energies of H₂'s reaction with dangling bonds and of the H's loss, with zero-point terms, HSE06 was 0.35 eV off on average (16% of their size). That missed our marks, but beat predicting no change between like cases. The others' mean misses were: HISS 0.36 eV (17%), r²SCAN 0.39 eV (18%). At the Si and Ge of a channel, its barriers counted from H₂ in the gas were on average 0.33 eV too low (21%), and its energies to free an H atom 0.48 eV too high (18%). Some of the measured barriers count from H₂ dissolved in the oxide, which could move that first error by 0.1 eV (6%) either way. Those are all in Si, SiGe, SiC or SiO₂, and no other material's, passivant's or step's energy was checked. r²SCAN's anharmonic X–H stretches were on average 2.6% from 12 measured ones, some of them on free surfaces. That failed our check, as it did no better between like cases than predicting no change. Against 10 measured levels of dangling bonds at Si and SiC under SiO₂, HSE06 was 0.58 eV off on average (28% of the gap). That failed our check, as it did no better between like cases than predicting no change. On Si its +1/0 levels were on average 0.31 eV too low (28%), and its 0/−1 levels 0.13 eV too high (12%). On SiC those of a C adatom over a second-layer C, which may not be the measured centre, were 2.01 eV too high (62%). Against 46 measured levels of main-group defects in bulk crystals, placed in the middle of such stacks' channels, HSE06 gave a value for 43, and was 0.13 eV off on average (7% of the gap). That missed our marks, but beat predicting no change between like cases. Against 24 measured levels of transition metals placed likewise, HSE06 was 0.18 eV off on average (13% of the gap). That passed our check. Against 9 measured levels in insulators, which are less surely assigned, HSE06 gave a value for 7, and was 0.54 eV off on average (8% of the insulator's calculated gap), mostly too low. That missed our marks, but beat predicting no change between like cases. Against 36 measured valence offsets at insulators, HSE06 was 0.73 eV off on average (36% of their size), mostly too low. That missed our marks, but beat predicting no change between like cases. HSE06's isotropic hyperfine couplings were a median of 22% from 9 measured ones. That missed our marks, but beat predicting no change between like cases. A 4×4 k-mesh moved r²SCAN's formation energies of seven defects by up to 0.03 eV (about 1%) in a stack on Si that is 12 Å wide, and a Si vacancy's by 0.18 eV (about 5%) in one of 11 Å. The search for forms had one round unless the method says two, and it can miss a lower one, above all in a glass. After one round, a harder search put some charge over 0.1 eV lower in r²SCAN in 18 of 70 random defects, by 0.55 eV on average (19% of those formation energies) and up to 1.3. After two, a third round did so in 8 of 50 others, by 0.47 eV on average (23% of those formation energies) and up to 1.0. A state with fewer than two unpaired electrons had our DFT code's light search for lower electronic states, and its standard one lowered none of 180 such states. In 139 defects, VASP's r²SCAN levels on the same structures differed by 0.02 eV on average (0.8% of the first layer's HSE06 gap). In 73 cases drawn at random, a wider search from another seed found a passivated form over 0.1 eV lower in r²SCAN for 21, by up to 3.44 eV (74% of its binding energy). In 69 cases, VASP's r²SCAN binding energy on the same structures differed by 0.03 eV on average (0.5%).", "notes": ["In HSE06's charge +3 the passivant has left the vacancy's neighbours, and bonds only to O165. The vacancy has itself moved or spread, so that charge's energies and levels include a rearrangement, which the bare defect's may lack. ", "In HSE06's charge +2 the passivant has left the vacancy's neighbours, and bonds only to S3. The vacancy has itself moved or spread, so that charge's energies and levels include a rearrangement, which the bare defect's may lack. ", "The lone interstitial: In HSE06's charge +1 it brings the new bond O119–H199.", "Where a charge has rebonded, that goes into its binding and reaction energies too.", "Bare: In HSE06's charge +2 every held start rebonded, so that the defect left the site at which it was made, or spread into the glass.", "Bare: No vacancy was annealed. An ionic glass can close up around an ionised one, so charge +2 may reach lower forms, which would raise its levels. In two bulk cells of amorphous IGZO, anneals gained 0.5 to 0.9 eV, though much of that may have been the glass's own ageing.", "Bare: None of the other charges that were tried gave HSE06 a deep level in that range. This cell can't show a shallow level.", "Bare: The defect may have further levels in its own layer's wider gap, since a charge whose orbital lies in the bands of monolayer MoS₂ can't be kept on it here.", "With the passivant: In HSE06's charge +3 and +2 every held start rebonded, so that the defect left the site at which it was made, or spread into the glass. A level to a charge that stayed includes that rearrangement, which needn't be undone when the carrier returns.", "With the passivant: The defect may have further levels in its own layer's wider gap, since a charge whose orbital lies in the bands of monolayer MoS₂ can't be kept on it here.", "With the passivant: In charge +3 it lies 0.6 Å into the amorphous HfO₂ from interface 2, monolayer MoS₂ over amorphous HfO₂.", "With the passivant: In charge +2 it lies 0.4 Å into the monolayer MoS₂ from interface 2, monolayer MoS₂ over amorphous HfO₂.", "With the passivant: At a level outside the gap of monolayer MoS₂, one of the two charges would in time give its carrier to those bands. It stays at the defect here, since this thin cell's gap is wider or its own atoms hold it."], "conventions": "Edges, levels and orbitals count from each functional's own valence edge of monolayer MoS₂, where that layer comes nearest to the bare defect, though a lone interstitial inside that layer counts from the edge at its own place. A built-in field makes that edge vary with depth, which moves any energy that changes the charge. A binding energy is what it takes to remove the passivant, and a reaction energy is negative where passivation gives energy off. An energy at an edge or at mid-gap has the Fermi level there in monolayer MoS₂, and each defect in its lowest held charge. Atoms keep their numbers in the clean stack, added ones follow those, and z runs across the layers. Each near atom is at its periodic image nearest the defect, so a bond may cross the cell's edge. An IAO charge is an atom's charge in our DFT code's intrinsic atomic orbitals.", "band_edges_eV": {"HSE06": {"monolayer MoS₂": {"valence": 0.0, "conduction": 2.12}, "amorphous HfO₂": {"valence": -0.9, "conduction": 4.65}}, "HISS": {"monolayer MoS₂": {"valence": 0.0, "conduction": 2.14}, "amorphous HfO₂": {"valence": -1.32, "conduction": 5.03}}, "TASK": {"monolayer MoS₂": {"valence": 0.0, "conduction": 1.76}, "amorphous HfO₂": {"valence": -0.41, "conduction": 4.91}}, "r²SCAN": {"monolayer MoS₂": {"valence": 0.0, "conduction": 1.73}, "amorphous HfO₂": {"valence": -0.49, "conduction": 3.92}}}, "binding_energy_eV": {"against a free H atom": {"with both in charge +2": {"HSE06": 0.79, "HISS": 0.75, "r²SCAN": 0.79}, "at the valence edge": {"HSE06": 4.67, "HISS": 4.76, "r²SCAN": 4.17}, "at mid-gap": {"HSE06": 3.61, "HISS": 3.69, "r²SCAN": 3.31}, "at the conduction edge": {"HSE06": 2.55, "HISS": 2.62, "r²SCAN": 2.44}}, "against interstitial H, as found at one place 5.4 Å into the amorphous HfO₂": {"at the valence edge, where HSE06 gives that the charge +1": {"HSE06": -0.28, "r²SCAN": -0.35}, "at mid-gap, where HSE06 gives that the charge +1": {"HSE06": -0.28, "r²SCAN": -0.35}, "at the conduction edge, where HSE06 gives that the charge +1": {"HSE06": -0.28, "r²SCAN": -0.35}}}, "reaction_energy_at_mid-gap_eV": {"exchanging atoms with H₂ molecules": {"HSE06": -1.35, "HISS": -1.43, "r²SCAN": -0.97}}, "effect on the gap of monolayer MoS₂": {"bare, it has the charge +2 across the gap, as a fixed charge or an ionised donor; with the passivant, it has the charge +3 across the gap, as a fixed charge or an ionised donor, but in charge +3 the passivant has left the vacancy": ["HSE06", "HISS", "TASK", "r²SCAN"]}, "lowest_held_charges_as_the_Fermi_level_rises_through_that_gap": {"bare": {"HSE06": ["+2"], "HISS": ["+2"], "TASK": ["+2"], "r²SCAN": ["+2"]}, "passivated": {"HSE06": ["+3"], "HISS": ["+3"], "TASK": ["+3"], "r²SCAN": ["+3"]}}, "charge_transition_levels_eV": {"bare": "No deep level was found.", "passivated": {"+3/+2, which are never the lowest together in HSE06": {"r²SCAN": 3.38}, "+3/+1": {"HSE06": 2.5, "HISS": 2.66, "TASK": 2.3, "r²SCAN": 2.01}, "+2/+1, which are never the lowest together in HSE06": {"HSE06": 1.11, "HISS": 1.3, "TASK": 1.03, "r²SCAN": 0.63}}}, "agreement_of_the_functionals": {"spread_of_the_binding_energy_at_mid-gap": "0.38 eV, or 11% of HSE06's binding energy", "all_give_the_reaction_with_the_elements_one_sign": true}, "bare_at_mid-gap_in_HSE06": [{"charge": "+2", "net_spin_moment_mu_B": 0, "atoms": [{"atom": "Hf90", "bonds_angstrom": {"O165": 2.011, "O140": 2.018, "O123": 2.047, "O133": 2.107, "O158": 2.164, "O147": 2.265}, "iao_charge": 1.56, "iao_charge_in_the_clean_stack": 1.52}, {"atom": "Hf66", "bonds_angstrom": {"O119": 2.071, "O135": 2.083, "O146": 2.121, "O133": 2.137, "O154": 2.153, "O184": 2.236, "O165": 2.338}, "iao_charge": 1.55, "iao_charge_in_the_clean_stack": 1.5}, {"atom": "Hf68", "bonds_angstrom": {"O125": 1.999, "O165": 2.058, "O177": 2.085, "O103": 2.114, "O184": 2.161, "O146": 2.202}, "iao_charge": 1.55, "iao_charge_in_the_clean_stack": 1.52}, {"atom": "Hf49", "bonds_angstrom": {"O131": 2.01, "O152": 2.064, "O96": 2.076, "O109": 2.161, "O134": 2.176, "O115": 2.177}, "iao_charge": 1.6, "iao_charge_in_the_clean_stack": 1.61}, {"atom": "O189", "bonds_angstrom": {"H196": 0.957, "Hf82": 2.136, "Hf81": 2.151}, "bond_angles_degrees": [101.8, 123.5, 129.9], "iao_charge": -0.77, "iao_charge_in_the_clean_stack": -0.79}, {"atom": "Hf61", "bonds_angstrom": {"O177": 2.056, "O123": 2.06, "O163": 2.067, "O147": 2.068, "O182": 2.069, "O175": 2.168}, "iao_charge": 1.48, "iao_charge_in_the_clean_stack": 1.5}, {"atom": "O165", "bonds_angstrom": {"Hf90": 2.011, "Hf68": 2.058, "Hf66": 2.338}, "bond_angles_degrees": [89.6, 103.2, 122.0], "iao_charge": -0.78, "iao_charge_in_the_clean_stack": -0.78}, {"atom": "Hf76", "bonds_angstrom": {"O136": 1.934, "O117": 1.958, "O140": 2.004, "O135": 2.101, "O181": 2.113}, "iao_charge": 1.53, "iao_charge_in_the_clean_stack": 1.6}], "distances_across_the_defect_angstrom": {"Hf66–Hf68": 3.11, "Hf90–Hf66": 3.42}, "new_bonds_angstrom": {"Hf66–O165": 2.34, "Hf90–O147": 2.27}, "broken_bonds_angstrom": {"Hf49–O189": 3.21, "Hf61–O165": 3.84, "Hf76–O147": 3.39, "Hf82–O136": 3.22}, "largest_move_of_a_host_atom_angstrom": {"within 5 Å": 1.97, "beyond": 0.94}, "included_correction_for_periodic_images_eV": 0.16}], "passivated_in_HSE06": [{"charge": "+3", "net_spin_moment_mu_B": 0, "atoms": [{"atom": "H199", "bonds_angstrom": {"O165": 0.971}, "iao_charge": 0.37}, {"atom": "Hf49", "bonds_angstrom": {"O131": 2.02, "O152": 2.061, "O96": 2.11, "O115": 2.12, "O109": 2.163, "O134": 2.173}, "iao_charge": 1.6, "iao_charge_in_the_clean_stack": 1.61}, {"atom": "O189", "bonds_angstrom": {"H196": 0.965, "Hf81": 2.078, "Hf82": 2.117}, "bond_angles_degrees": [102.6, 125.9, 131.4], "iao_charge": -0.76, "iao_charge_in_the_clean_stack": -0.79}, {"atom": "Hf61", "bonds_angstrom": {"O177": 2.03, "O123": 2.046, "O182": 2.084, "O163": 2.092, "O175": 2.114, "O147": 2.158}, "iao_charge": 1.51, "iao_charge_in_the_clean_stack": 1.5}, {"atom": "O165", "bonds_angstrom": {"H199": 0.971, "Hf90": 2.136, "Hf66": 2.266, "Hf68": 2.477}, "bond_angles_degrees": [84.8, 95.9, 102.3, 114.4, 114.4, 133.5], "iao_charge": -0.77, "iao_charge_in_the_clean_stack": -0.78}, {"atom": "Hf76", "bonds_angstrom": {"O117": 1.942, "O136": 1.953, "O140": 2.005, "O135": 2.105, "O181": 2.121}, "iao_charge": 1.56, "iao_charge_in_the_clean_stack": 1.6}, {"atom": "O147", "bonds_angstrom": {"Hf90": 2.083, "Hf68": 2.117, "Hf61": 2.158}, "bond_angles_degrees": [97.1, 103.1, 109.7], "iao_charge": -0.8, "iao_charge_in_the_clean_stack": -0.76}, {"atom": "Hf81", "bonds_angstrom": {"O136": 1.945, "O142": 2.064, "O97": 2.073, "O189": 2.078, "O163": 2.105, "O96": 2.323}, "iao_charge": 1.57, "iao_charge_in_the_clean_stack": 1.51}], "new_bonds_angstrom": {"Hf66–O165": 2.27, "Hf68–O147": 2.12, "Hf80–O117": 2.8, "Hf90–O147": 2.08, "O165–H199": 0.97}, "broken_bonds_angstrom": {"Hf49–O189": 3.43, "Hf61–O165": 4.31, "Hf76–O147": 4.08, "Hf81–O147": 3.41, "Hf82–O136": 3.67}, "largest_move_of_a_host_atom_angstrom": {"within 5 Å": 2.52, "beyond": 1.28}, "included_correction_for_periodic_images_eV": 0.33, "near_atoms_angstrom": {"O165": [-0.62, 0.12, -0.07], "H199": [-0.66, -0.19, 0.85], "Hf66": [0.04, -1.45, -1.56], "Hf90": [0.08, 1.92, -0.98], "O133": [0.99, 0.44, -2.07], "O154": [2.06, -1.6, -0.91], "O146": [-1.85, -1.97, -0.76], "O158": [2.11, 1.87, -0.24], "Hf68": [-2.78, 0.04, -1.28], "O147": [-2.0, 2.01, -1.17], "S3": [-0.17, -0.82, 2.97], "O184": [-1.42, -0.37, -2.83], "Hf57": [2.99, 0.28, -1.12], "S11": [1.42, 1.92, 2.96], "O135": [0.44, -3.45, -1.6], "O123": [-0.25, 2.47, -2.93], "O140": [0.62, 3.78, -0.55], "S5": [-1.74, 1.93, 2.96], "Hf61": [-2.27, 2.52, -3.25], "Hf82": [-3.73, -2.77, -0.91], "O177": [-3.69, 1.14, -2.81], "O175": [-1.57, 1.37, -4.89], "O136": [-1.87, 5.11, -0.33], "Hf76": [-0.08, -5.38, -0.95], "O181": [1.96, -5.18, -0.4], "O109": [4.43, -3.68, -0.11], "O115": [4.42, -2.79, -2.57], "O97": [-4.79, 3.54, 0.15], "O142": [-3.53, -4.39, -2.15], "O117": [-0.28, 5.32, -2.86], "O189": [-4.18, -4.45, 0.31], "O163": [-3.55, 4.12, -2.86], "Hf81": [-3.71, 4.94, -0.93], "O182": [-1.72, 3.94, -4.67], "H196": [-4.57, -4.42, 1.19], "O131": [-5.83, -2.69, -0.98], "O152": [4.05, -5.36, -1.86], "Hf49": [5.76, -4.21, -1.73], "O96": [-5.91, 4.94, -1.66], "O134": [5.98, -4.8, -3.81]}}, {"charge": "+2", "net_spin_moment_mu_B": 1, "atoms": [{"atom": "H199", "bonds_angstrom": {"S3": 1.379}, "iao_charge": 0.07}, {"atom": "Mo9", "bonds_angstrom": {"S2": 2.362, "S4": 2.365, "S10": 2.375, "S11": 2.394, "S5": 2.398, "S3": 2.705}, "iao_charge": 0.42, "iao_charge_in_the_clean_stack": 0.41}, {"atom": "Hf49", "bonds_angstrom": {"O131": 2.011, "O152": 2.064, "O96": 2.075, "O109": 2.16, "O134": 2.176, "O115": 2.178}, "iao_charge": 1.6, "iao_charge_in_the_clean_stack": 1.61}, {"atom": "O189", "bonds_angstrom": {"H196": 0.957, "Hf82": 2.134, "Hf81": 2.151}, "bond_angles_degrees": [101.9, 123.4, 130.6], "iao_charge": -0.77, "iao_charge_in_the_clean_stack": -0.79}, {"atom": "Hf61", "bonds_angstrom": {"O177": 2.056, "O123": 2.06, "O163": 2.067, "O147": 2.068, "O182": 2.07, "O175": 2.167}, "iao_charge": 1.48, "iao_charge_in_the_clean_stack": 1.5}, {"atom": "O165", "bonds_angstrom": {"Hf90": 2.014, "Hf68": 2.062, "Hf66": 2.337}, "bond_angles_degrees": [89.6, 103.2, 121.5], "iao_charge": -0.79, "iao_charge_in_the_clean_stack": -0.78}, {"atom": "Hf76", "bonds_angstrom": {"O136": 1.933, "O117": 1.957, "O140": 2.003, "O135": 2.102, "O181": 2.112}, "iao_charge": 1.53, "iao_charge_in_the_clean_stack": 1.6}, {"atom": "O147", "bonds_angstrom": {"Hf61": 2.068, "Hf81": 2.232, "Hf90": 2.262}, "bond_angles_degrees": [99.3, 101.1, 149.5], "iao_charge": -0.83, "iao_charge_in_the_clean_stack": -0.76}], "new_bonds_angstrom": {"S3–H199": 1.38, "Hf66–O165": 2.34, "Hf90–O147": 2.26}, "broken_bonds_angstrom": {"Hf49–O189": 3.22, "Hf61–O165": 3.85, "Hf76–O147": 3.39, "Hf82–O136": 3.22}, "largest_move_of_a_host_atom_angstrom": {"within 5 Å": 2.0, "beyond": 1.54}, "hirshfeld_spins": {"Mo9": 0.66, "S3": 0.12}, "hyperfine_couplings_MHz": [{"atom": "H199", "isotope": "H-1", "isotropic": 214.8, "principal_values": [213.8, 214.3, 216.4]}, {"atom": "S3", "isotope": "S-33", "isotropic": 146.2, "principal_values": [133.4, 147.7, 157.5]}, {"atom": "Mo9", "isotope": "Mo-95", "isotropic": 39.7, "principal_values": [4.3, 35.5, 79.3]}, {"atom": "Mo1", "isotope": "Mo-95", "isotropic": 7.0, "principal_values": [3.3, 7.9, 9.8]}], "localised_orbitals": [{"eV": 0.73, "spin": "up", "filling": 1.0, "share_on_the_near_atoms": 0.72, "largest_shares": {"Mo9": 0.36, "S3": 0.11, "H199": 0.09}}], "included_correction_for_periodic_images_eV": 0.17}, {"charge": "+1", "net_spin_moment_mu_B": 0, "atoms": [{"atom": "H199", "bonds_angstrom": {"Hf90": 2.035, "Hf66": 2.098}, "bond_angles_degrees": [108.2], "iao_charge": -0.32}], "new_bonds_angstrom": {"Hf66–H199": 2.1, "Hf90–H199": 2.04}, "largest_move_of_a_host_atom_angstrom": {"within 5 Å": 0.46, "beyond": 0.28}, "included_correction_for_periodic_images_eV": 0.04}], "hydrogen's_vibrations_in_r²SCAN": {"charge": "+3", "stretches_with_only_that_bond's_atoms_moving_per_cm": [{"bond": "O165–H199", "length_angstrom": 0.976, "with_H": {"harmonic": 3507, "anharmonic_fundamental": 3238}, "with_D": {"harmonic": 2553, "anharmonic_fundamental": 2412}}], "harmonic_modes_of_its_H_with_all_other_atoms_held_per_cm": [636, 742, 3407], "their_zero_point_energy_eV": {"H": 0.297, "D": 0.21}}, "higher_forms_with_the_passivant": {"charge +3": {"HSE06": [{"eV_higher": 0.36, "net_spin_moment_mu_B": 0, "new_bonds_angstrom": {"Hf66–O165": 2.3, "Hf90–O147": 2.16, "O158–H199": 0.97}, "broken_bonds_angstrom": {"Hf49–O189": 3.31, "Hf61–O165": 3.85, "Hf76–O147": 3.43, "Hf82–O136": 3.34, "Hf85–O158": 3.17}}], "r²SCAN": [{"eV_higher": 0.2, "net_spin_moment_mu_B": 0, "new_bonds_angstrom": {"Hf66–O165": 2.29, "Hf80–O117": 2.8, "Hf90–O147": 2.23, "O146–H199": 0.97}, "broken_bonds_angstrom": {"Hf49–O189": 3.22, "Hf76–O147": 3.49, "Hf82–O136": 3.26}}, {"eV_higher": 0.31, "net_spin_moment_mu_B": 0, "new_bonds_angstrom": {"Hf66–O165": 2.29, "Hf90–O147": 2.16, "O158–H199": 0.98}, "broken_bonds_angstrom": {"Hf49–O189": 3.27, "Hf61–O165": 3.86, "Hf76–O147": 3.42, "Hf82–O136": 3.3, "Hf85–O158": 3.15}}, {"eV_higher": 0.57, "net_spin_moment_mu_B": 0, "new_bonds_angstrom": {"Hf66–O165": 2.31, "Hf90–O147": 2.29, "O154–H199": 0.97}, "broken_bonds_angstrom": {"Hf49–O189": 2.89, "Hf61–O165": 3.78, "Hf76–O147": 3.35, "Hf82–O136": 2.92}}]}, "charge +1": {"HSE06": [{"eV_higher": 0.12, "net_spin_moment_mu_B": 0, "new_bonds_angstrom": {"Hf61–O184": 2.74, "Hf64–O119": 2.48, "Hf66–H199": 1.99, "Hf90–O184": 2.28, "Hf90–H199": 2.01}, "broken_bonds_angstrom": {"Hf61–O165": 3.29, "Hf64–O184": 3.34}}], "r²SCAN": [{"eV_higher": 0.14, "net_spin_moment_mu_B": 0, "new_bonds_angstrom": {"Hf61–O184": 2.71, "Hf64–O119": 2.48, "Hf66–H199": 1.99, "Hf90–O184": 2.29, "Hf90–H199": 2.01}, "broken_bonds_angstrom": {"Hf61–O165": 3.27, "Hf64–O184": 3.35}}, {"eV_higher": 0.39, "net_spin_moment_mu_B": 0, "new_bonds_angstrom": {"Hf57–H199": 2.27, "Hf66–O165": 2.72, "Hf66–H199": 2.02, "Hf90–O147": 2.49}, "broken_bonds_angstrom": {"Hf61–O165": 3.6, "Hf76–O147": 3.07}}]}}, "charges_tried_and_not_held_with_the_passivant": {"r²SCAN": {"0": "an electron lay in the stack's own empty states, wholly or in part"}}, "run_times": ["r²SCAN relaxation in our DFT code, 41 runs (197 to 199 atoms): 98 to 1,236 s each on 16 vCPUs (AMD EPYC, Intel Xeon, Intel Xeon 6975P-C, Intel Xeon Platinum 8488C).", "search of the defect's forms with the learned potential PET-MAD, 6 runs (197 to 199 atoms): 125 to 496 s each on 16 vCPUs (AMD EPYC, Intel Xeon).", "r²SCAN single point with a search for lower states in our DFT code, 4 runs (197 to 199 atoms): 279 to 562 s each on 16 vCPUs (AMD EPYC).", "r²SCAN rough single points on the proposed forms in our DFT code, 10 runs (197 to 199 atoms): 78 to 205 s each on 16 vCPUs (AMD EPYC, AMD EPYC 9755).", "relaxations with a learned potential, and not DFT, 13 runs (197 to 199 atoms): 6 to 17 s each on one shared H100.", "HSE06 relaxation in our DFT code, 10 runs (197 to 199 atoms): 401 to 5,177 s each on 16 vCPUs (AMD EPYC, AMD EPYC 9755, Intel Xeon, Intel Xeon Platinum 8488C).", "HSE06 single point with a search for lower states in our DFT code, 2 runs (198 to 199 atoms): 56 to 58 s each on one H200.", "HSE06 single point with a search for lower states in our DFT code, 2 runs (197 to 199 atoms): 1,641 to 2,160 s each on 32 vCPUs (AMD EPYC, AMD EPYC 9755).", "r²SCAN relaxation in our DFT code, 19 runs (198 atoms): 14 to 49 s each on one H100.", "r²SCAN single point with a search for lower states in our DFT code, 4 runs (198 to 199 atoms): 23 to 30 s each on one H100.", "HSE06 relaxation in our DFT code, 5 runs (198 atoms): 21 to 36 s each on one H100.", "HSE06 single point with a search for lower states in our DFT code, 3 runs (198 atoms): 55 to 62 s each on one H100.", "HISS single point with a search for lower states in our DFT code (197 atoms): 2,557 s on 32 vCPUs (AMD EPYC 9755).", "HISS single point with a search for lower states in our DFT code, 4 runs (198 atoms): 81 to 96 s each on one H100.", "TASK single point with a search for lower states in our DFT code, 2 runs (197 to 198 atoms): 451 to 720 s each on 16 vCPUs (AMD EPYC, Intel Xeon).", "TASK single point with a search for lower states in our DFT code, 3 runs (198 atoms): 27 to 32 s each on one H100.", "r²SCAN displacements of hydrogen in our DFT code (198 atoms): 928 s on 16 vCPUs (Intel Xeon 6975P-C)."]}